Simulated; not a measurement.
{"formula": "Sn8Sb4Te3", "space_group": "C2/m", "property": "Bader charges", "method": {"name": "r²SCAN+rVV10, with Bader's analysis of the density", "program": "our DFT code", "known_error": "In our tests on over 100 crystals, our DFT code's and VASP's mean charges of an element differed by 0.01 e in the median, and by about 0.3 e at most, in perchlorates, where our DFT code's match a calculation with all the electrons."}, "notes": ["Sites are numbered by element in the order of the structure's list, and are given only where an element's atoms differ by 0.05 e or more.", "A Bader charge is not an oxidation state: in a salt it's usually smaller, and in an alloy it also counts how the atoms share the space.", "Our own script averages the atoms' charges, and gives any maximum of the density on a bond between two like atoms of a non-metal or metalloid to those atoms.", "Electrons between the atoms, as in an electride, count as an atom's unless the density has a maximum there.", "The values leave out spin–orbit coupling."], "values": {"mean_charges_e": {"Sn": 0.46, "Sb": -0.45, "Te": -0.63}, "charges_of_unlike_sites_e": {"Sn1": 0.52, "Sn2": 0.43, "Sn3": 0.5, "Sn4": 0.39, "Sb1": -0.51, "Sb2": -0.52, "Sb3": -0.38, "Te1": -0.59, "Te2": -0.65}, "mean_basin_volumes_Å3": {"Sn": 29.0, "Sb": 33.1, "Te": 35.1}}, "structure": {"cell": {"a": 12.321, "b": 12.291, "c": 8.714, "beta": 134.58}, "sites": [["Sn", "4g", 0, 0.2454, 0], ["Sn", "4h", 0, 0.2494, 0.5], ["Sn", "4i", 0.2449, 0, 0.4924], ["Sn", "4i", 0.2519, 0, 0.0115], ["Sb", "2a", 0, 0, 0], ["Sb", "2d", 0, 0.5, 0.5], ["Sb", "4e", 0.25, 0.25, 0], ["Te", "2b", 0, 0.5, 0], ["Te", "4f", 0.25, 0.25, 0.5]], "relaxed_in": "r²SCAN+rVV10", "starting_structure": "a calculated one from the Alexandria database"}, "ground_state": {"method": "r²SCAN+rVV10", "program": "our DFT code", "energy_above_hull_meV_per_atom": 95, "magnetic_order": "none"}, "run_times": {"this_property": ["Our DFT code, r²SCAN+rVV10 single point with Bader charges (15 atoms, 192 k-points): 33 s on 16 vCPUs (Intel Xeon)."]}}